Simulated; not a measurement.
{"formula": "FeNi14Si", "space_group": "P4/mmm", "property": "band gap", "method": {"name": "HSE06, without phonons or spin–orbit coupling", "program": "dft", "known_error": "In our tests HSE06 closed several narrow gaps, of up to 0.3 eV, and an optical one of 0.75 eV. A zero can also be false where the real crystal has a lower symmetry."}, "notes": ["The remaining notes are on the crystal's structure and ground state.", "r²SCAN puts the magnetic metals Cr, Fe and Co too low in energy beside many of their compounds, so one that has been made can seem unstable, most of all where that element is among its competing phases.", "r²SCAN can give a metal moments that are too large, or that the real one lacks, and can choose the wrong order."], "structure": {"cell": {"a": 4.937, "c": 6.948}, "sites": [["Fe", "1a", 0, 0, 0], ["Ni", "1b", 0, 0, 0.5], ["Ni", "1d", 0.5, 0.5, 0.5], ["Ni", "2e", 0, 0.5, 0.5], ["Ni", "2f", 0, 0.5, 0], ["Ni", "8r", 0.2516, 0.2516, 0.2494], ["Si", "1c", 0.5, 0.5, 0]], "relaxed_in": "r²SCAN", "starting_structure": "a calculated one from the Alexandria database"}, "values": {"band_gap_eV": 0.0}, "ground_state": {"method": "r²SCAN", "program": "dft", "energy_above_hull_meV_per_atom": 31, "band_gap_eV": 0.0, "magnetic_order": "ferromagnetic"}, "notes_on_the_results": {"notes": ["Neither spin has a gap at the Fermi level in HSE06.", "HSE06's result is from a start with a U on the d or f orbitals (but none in the result), which ends 4 meV per atom below the usual start, with no atom moved."]}, "run_times": {"this_property": ["HSE06 single point with band energies (16 atoms, 108 k-points, bands at 8 k-points, spin-polarised): 15 min on 16 vCPUs (AMD EPYC).", "HSE06 single point (16 atoms, 108 k-points, spin-polarised): 58 s on 16 vCPUs (AMD EPYC).", "HSE06 single point with band energies (16 atoms, 108 k-points, bands at 8 k-points, spin-polarised): 1.9 min on 16 vCPUs (AMD EPYC).", "Together these used 4.8 vCPU-hours."]}}